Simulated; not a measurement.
{"formula": "Fe2Co5", "space_group": "R-3m", "property": "relaxed structure and formation energy", "method": {"name": "r²SCAN", "program": "dft", "known_error": "On magnetic metals in our tests, it missed measured formation enthalpies by 0.08 eV per atom and volumes by 2% on average. Its competing phases and elements may have used any of our builds. Put on one zero, their energies agreed within 0.13 meV per atom in nine of ten, but about one magnetic run in fifty ended in another state."}, "notes": ["A learned potential took the relaxation's first steps, and DFT finished it. No distortion of lower symmetry was looked for, except any that an order of spins or orbitals brings, so the crystal may be unstable against one.", "The hull is built from a list of measured and predicted phases of these elements, in the same method. Most of those were relaxed by a learned potential and then loosely by DFT, which in a few left the potential's cell as it was.", "In our tests the cohesive energies of 22 transition metals missed by 0.4 eV per atom on average, and a compound carries its elements' errors in proportion.", "The states at the Fermi level are averaged over about 0.1 eV.", "A label such as Co1 counts that element's sites, in the structure's order.", "The formation energy is relative to ferromagnetic bcc Fe and ferromagnetic fcc Co (lower in r²SCAN than its usual form).", "r²SCAN puts the magnetic metals Cr, Fe and Co too low in energy beside many of their compounds, so one that has been made can seem unstable, most of all where that element is among its competing phases. In our tests, the formation energies of CoSb, Co₂P, Zr₂Co, HfCo₂, FeGe, FeSi and Cr₃Si lay about 0.1 to 0.2 eV per atom above measured ones, but those of Pt's alloys with Cr or Fe (CrPt₃, FePt, FePt₃ and Fe₃Pt) lay about as far below.", "r²SCAN can give a metal moments that are too large, or that the real one lacks, and can choose the wrong order."], "values": {"formation_energy_eV_per_atom": -0.089, "energy_above_hull_meV_per_atom": 37, "cohesive_energy_eV_per_atom": 4.8, "band_gap_eV": 0.0, "states_at_fermi_level_per_eV_per_atom": 0.79, "unenhanced_sommerfeld_coefficient_mJ_per_K2_per_mol_of_atoms": 1.85, "density_g_per_cm3": 8.61, "volume_Å3_per_atom": 11.2, "magnetic_order": "ferromagnetic", "kind_of_order_is_decided_in_this_method": true, "net_moment_μB_per_formula_unit": 15.13, "dimensions_of_bonding": 3, "is_polar": false, "nearest_neighbours_Å": {"Co–Co": 2.42, "Fe–Co": 2.43}, "neighbours": {"Fe": "13 Co (7 at 2.43 to 2.44 and 6 at 2.81 to 2.84 Å) and 1 Fe at 2.47 Å", "Co1": "8 Co (2 at 2.42 and 6 at 2.44 Å) and 6 Fe at 2.81 Å", "Co2": "8 Co (1 at 2.42, 4 at 2.46 and 3 at 2.81 Å) and 6 Fe (3 at 2.44 and 3 at 2.84 Å)", "Co3": "4 Fe (1 at 2.43 and 3 at 2.44 Å) and 10 Co (4 at 2.44 to 2.46 and 6 at 2.81 to 2.82 Å)"}, "lowest_mixture_of_other_formulas": [{"formula": "Fe3Co4", "space_group": "I4/mmm", "share_of_atoms": 0.667, "formation_energy_eV_per_atom": -0.189, "structure_is_from": "Alexandria"}, {"formula": "Co", "share_of_atoms": 0.333}], "energy_above_that_mixture_meV_per_atom": 37}, "structure": {"cell": {"a": 3.985, "c": 17.098}, "sites": [["Fe", "6c", 0, 0, 0.4279], ["Co", "3a", 0, 0, 0], ["Co", "6c", 0, 0, 0.1416], ["Co", "6c", 0, 0, 0.2856]], "relaxed_in": "r²SCAN", "before_relaxation": {"source": "a calculated one from the Alexandria database", "space_group": "R-3m", "cell": {"a": 3.992, "c": 17.144}, "sites": [["Fe", "6c", 0, 0, 0.4281], ["Co", "3a", 0, 0, 0], ["Co", "6c", 0, 0, 0.1412], ["Co", "6c", 0, 0, 0.2854]]}}, "notes_on_the_results": {"notes": ["Another structure of this formula, one from Alexandria in space group C2/m, lies 26 meV per atom below the crystal. That structure has a formation energy of −0.115 eV per atom and 11.2 Å³ per atom, and is listed with 7 atoms in its primitive cell. On its own mesh of k-points, that structure's gap is zero in r²SCAN."]}, "run_times": {"relaxation_and_ground_state": ["The learned potential PET-OMat, first guess at the structure, which DFT may not use (7 atoms): 9 s on 4 vCPUs (AMD EPYC).", "r²SCAN single point, 23 runs: from 7 s (7 atoms, 392 k-points, spin-polarised, light settings) to 35 s (7 atoms, 1,323 k-points, spin-polarised) on 4 vCPUs (AMD EPYC), summing to 5.2 min.", "r²SCAN single point, 19 runs (spin-polarised): from 8 s (14 atoms, 196 k-points, light settings) to 19 s (14 atoms, 675 k-points) on 16 vCPUs, summing to 3.8 min.", "r²SCAN relaxation, 5 runs (spin-polarised): from 10 s (7 atoms, 500 k-points, 5 steps) to 60 s (28 atoms, 120 k-points, 7 steps) on 16 vCPUs, summing to 2.0 min.", "r²SCAN single point with band energies (7 atoms, 1,323 k-points, bands at 266 k-points, spin-polarised): 19 s on 16 vCPUs (AMD EPYC).", "Together these used 2.0 vCPU-hours."]}}